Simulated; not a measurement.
{"conductor": "Mo3Si (A15)", "space_group": "Pm-3n (223)", "shape": "a free-standing wire along [100]", "atoms_in_the_bare_cut's_repeat": "Mo12Si4", "nominal_diameter_nm_at_r²SCAN's_lattice": 0.78, "series": ["The wires of Mo3Si (A15) along [100]", "Conductors' bare wires of about 0.8 nm in diameter"], "about": "The ballistic conductance counts the channels that are open along the current, with the atoms at rest. It's the most that this perfect periodic structure could pass, with ideal contacts, and isn't a resistivity: a real line conducts far less once it's longer than a mean free path, and roughness can scatter its surface's states most.", "method": "Plane-wave PAW DFT in VASP, in r²SCAN, PBEsol and RPBE, at 450 eV, with the datasets Si and Mo_pv, about 11 Å of vacuum and no dipole correction. The structure is r²SCAN's, and in PBEsol and RPBE it's scaled evenly to that method's own bulk volume, without being relaxed again. The self-consistent run, which gives the work function, has a Gaussian smearing of 0.06 eV, and k-points that span 60 Å or more. In its fixed potential we took the bands and their slopes at 37 k-points in r²SCAN, on a mesh that is 3 times as fine near the Fermi level. Our own script then continued each level linearly across its cell of that mesh, found the chemical potential at 300 K, and averaged the number of open channels over the electrons' energies. The bulk's values are calculated likewise, along the same direction. The nominal diameter and cross-section are those of a cylinder that holds the conductor's atoms at the bulk's mean volume for an atom. The excess energy is at 0 K, over as much of the bulk crystal as its atoms make. 1 fΩ m² is 10⁻¹⁵ Ω m², and one quantum is 77.5 µS.", "structure_found_by": "Of the round cuts of about this diameter through the crystal, we took the one that breaks the fewest bonds for its girth and keeps near the formula, by a count of bonds and not by DFT. It keeps r²SCAN's bulk lattice along its axis, in the shortest repeat. PBEsol relaxed all its atoms, both as cut and from a shaken start with no symmetry. The shaken one ended no lower, to within 6 meV, so r²SCAN then relaxed the other. Longer repeats and other packings weren't searched, so it needn't be the lowest form, and a real wire might reconstruct or break up. r²SCAN's relaxation has 0.1 eV of smearing, and k-points that span 80 Å or more. With those it also tried a start with parallel moments and one with mixed signs. The cell is 0.156 eV lower with moments, so it was relaxed again with them, and the other methods start from those. Each method's final run also started from larger moments, whose state is taken, with no further relaxation, if it's over 3 meV lower. r²SCAN was also searched again with its final run's settings, from parallel and mixed moments, and the lowest settled state is taken if it's over 3 meV lower, in that method alone and with no further relaxation. Another magnetic order may be lower still.", "tests": "Our sums gave free electrons' exact conductance within 1% in one, two and three dimensions, but they can miscount at a node or a small gap, usually upwards, unless the mesh there is very fine. Several metals' bulk conductances are within about 1% of those that a second code, our DFT code, gave by another method, and CoSi's and CuAl2's within 3%. A finer mesh moved most tested bulks' by at most about 1%. In six wires, of Cu, Ru, Mo, NiAl, CoSi and NbAs, a cutoff of 600 eV, 5 Å more vacuum or denser k-points in the self-consistent run moved r²SCAN's conductance by at most 1.3%, its excess energy by 0.2% and its work function by 0.09 eV (2%). Two other settings matter more. ", "lab_check": "The conductance hasn't been checked against measurements. The work functions missed our check, on 24 clean faces of ten elements, in films of 1.5 nm or more, against Derry, Kern and Worth's recommended values (as arXiv:1902.07811 quotes them). On average r²SCAN's were 0.28 eV (5.9%) off, PBEsol's 0.20 eV (4.2%) and RPBE's 0.41 eV (8.7%), mostly too low, where our mark was 5%. Their changes between faces were 38 to 43% off, against a mark of 35%, though about 89% had the right sign.", "doubts": ["Some of these results are doubtful; see the notes after them."], "results": {"r²SCAN": {"ballistic_conductance_along": {"[100]": {"in_quanta_of_2e2_over_h": 4.77, "per_area_of_the_cross_section_per_fOhm_m2": 0.773, "the_bulk's_per_fOhm_m2": 0.826, "over_the_bulk's": 0.936, "quanta_with_the_chemical_potential_shifted_by_eV": {"-0.2": 6.77, "-0.1": 5.74, "+0.1": 5.41, "+0.2": 4.93}, "percent_in_the_up_spin": 44, "conductivity_over_the_bulk's_if_all_states_had_one_lifetime": 0.649}}, "density_of_states_at_the_chemical_potential_per_eV_and_atom_of_the_conductor": 0.568, "the_bulk's_density_of_states": 0.44, "work_function_eV": 4.35, "excess_energy_eV_per_atom": 1.459, "excess_energy_per_nominal_surface_J_m2": 3.12, "moments_in_the_atoms'_spheres_muB": {"least": -0.23, "most": 0.46, "sum": 1.94}}, "PBEsol": {"lengths_scaled_by": 0.9942, "ballistic_conductance_along": {"[100]": {"in_quanta_of_2e2_over_h": 6.67, "per_area_of_the_cross_section_per_fOhm_m2": 1.09, "the_bulk's_per_fOhm_m2": 0.81, "over_the_bulk's": 1.35, "quanta_with_the_chemical_potential_shifted_by_eV": {"-0.2": 7.49, "-0.1": 6.52, "+0.1": 5.3, "+0.2": 5.58}, "percent_in_the_up_spin": 44, "conductivity_over_the_bulk's_if_all_states_had_one_lifetime": 0.717}}, "density_of_states_at_the_chemical_potential_per_eV_and_atom_of_the_conductor": 1.22, "the_bulk's_density_of_states": 0.448, "work_function_eV": 4.42, "excess_energy_eV_per_atom": 1.526, "excess_energy_per_nominal_surface_J_m2": 3.3, "moments_in_the_atoms'_spheres_muB": {"least": -0.03, "most": 0.27, "sum": 1.26}}, "RPBE": {"lengths_scaled_by": 1.0074, "ballistic_conductance_along": {"[100]": {"in_quanta_of_2e2_over_h": 5.45, "per_area_of_the_cross_section_per_fOhm_m2": 0.87, "the_bulk's_per_fOhm_m2": 0.804, "over_the_bulk's": 1.08, "quanta_with_the_chemical_potential_shifted_by_eV": {"-0.2": 7.22, "-0.1": 6.19, "+0.1": 5.47, "+0.2": 5.43}, "percent_in_the_up_spin": 46, "conductivity_over_the_bulk's_if_all_states_had_one_lifetime": 0.642}}, "density_of_states_at_the_chemical_potential_per_eV_and_atom_of_the_conductor": 0.98, "the_bulk's_density_of_states": 0.475, "work_function_eV": 4.21, "excess_energy_eV_per_atom": 1.297, "excess_energy_per_nominal_surface_J_m2": 2.73, "moments_in_the_atoms'_spheres_muB": {"least": -0.08, "most": 0.37, "sum": 1.86}}, "PBEsol+SOC": {"no_result": "It's magnetic in PBEsol, and we added spin–orbit coupling only where there are no moments."}}, "agreement_on_the_conductance_per_area": {"[100]": {"range_across_methods_as_percent_of_their_mean": 35, "it_is": "above the bulk's in some methods, and below it in others"}}, "inside_the_wire": {"about": "In r²SCAN. The shares of the conductance along [100] weigh each state by its projections on the atoms' spheres, which favour d orbitals.", "a_bond_joins_atoms_of_the_ideal_cut_within_A": 3.28, "percent_of_the_bulk's_bonds_lost": 35, "mean_change_in_a_bond's_length_percent": -2.9, "widest_distance_across_between_nuclei_A": 6.3, "percent_of_atoms_that_lost_a_bond": 88, "percent_of_the_conductance_on_those": 88}, "structure_in_r²SCAN": {"repeat_A": [[4.8891, 0.0, 0.0]], "currents'_directions": {"[100]": [1.0, 0.0, 0.0]}, "atoms_A": [["Mo", 2.445, 4.026, 7.397], ["Mo", 0.0, 4.965, 8.337], ["Si", 0.0, 2.415, 7.347], ["Mo", 0.0, 5.091, 5.875], ["Mo", 2.445, 6.488, 7.272], ["Si", 2.445, 5.016, 9.948], ["Mo", 3.667, 2.74, 9.622], ["Mo", 1.222, 2.74, 9.622], ["Mo", 2.445, 1.622, 7.391], ["Si", 2.445, 5.034, 5.038], ["Mo", 3.62, 2.757, 5.137], ["Mo", 1.269, 2.757, 5.137], ["Si", 0.0, 7.325, 7.328], ["Mo", 0.0, 4.971, 10.74], ["Mo", 3.714, 7.226, 9.605], ["Mo", 1.176, 7.226, 9.605]], "their_moments_muB": [0.0, 0.0, 0.0, -0.23, -0.23, 0.0, 0.23, 0.23, -0.01, 0.01, 0.46, 0.46, 0.01, -0.01, 0.46, 0.46]}, "notes_on_the_results": {"doubts": ["It has moments in r²SCAN, unlike the bulk in these runs. r²SCAN tends to overestimate a metal's moments, so they may be too large or spurious."]}, "run_times": ["r²SCAN relaxation of a bulk crystal, in VASP, 2 runs (8 atoms): 49 to 105 s each on 16 vCPUs (AMD EPYC, Intel Xeon).", "r²SCAN bands of a bulk crystal, in VASP (8 atoms): 217 s on 32 vCPUs (Intel Xeon).", "PBEsol relaxation of a bulk crystal, in VASP, 2 runs (8 atoms): 30 to 57 s each on 16 vCPUs (AMD EPYC).", "PBEsol bands of a bulk crystal, in VASP (8 atoms): 180 s on 32 vCPUs (AMD EPYC).", "RPBE relaxation of a bulk crystal, in VASP, 2 runs (8 atoms): 27 to 67 s each on 16 vCPUs (AMD EPYC).", "RPBE bands of a bulk crystal, in VASP (8 atoms): 150 s on 32 vCPUs (AMD EPYC).", "PBEsol bands with spin–orbit coupling of a bulk crystal, in VASP (8 atoms): 660 s on 32 vCPUs (AMD EPYC).", "PBEsol relaxation of a wire, in VASP, 2 runs (16 atoms): 207 to 228 s each on 32 vCPUs (AMD EPYC).", "r²SCAN relaxation of a wire, in VASP, 2 runs (16 atoms): 541 to 1,121 s each on 32 vCPUs (AMD EPYC, Intel Xeon).", "r²SCAN single point of a wire, in VASP, 5 runs (16 atoms): 426 to 2,607 s each on 32 vCPUs (AMD EPYC, Intel Xeon).", "r²SCAN bands of a wire, in VASP (16 atoms): 1,843 s on 32 vCPUs (AMD EPYC).", "r²SCAN single point of a bulk crystal, in VASP (8 atoms): 167 s on 16 vCPUs (AMD EPYC).", "PBEsol bands of a wire, in VASP (16 atoms): 830 s on 32 vCPUs (AMD EPYC).", "PBEsol single point of a wire, in VASP (16 atoms): 181 s on 32 vCPUs (AMD EPYC).", "PBEsol single point of a bulk crystal, in VASP (8 atoms): 95 s on 16 vCPUs (AMD EPYC).", "RPBE bands of a wire, in VASP (16 atoms): 588 s on 32 vCPUs (AMD EPYC).", "RPBE single point of a wire, in VASP (16 atoms): 170 s on 32 vCPUs (AMD EPYC).", "RPBE single point of a bulk crystal, in VASP (8 atoms): 100 s on 16 vCPUs (AMD EPYC)."]}